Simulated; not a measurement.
{"formula": "LiTlCdSe3", "space_group": "Cm", "property": "electric field gradients and quadrupole couplings", "method": {"name": "r²SCAN+rVV10", "program": "dft", "known_error": "In our tests on 74 crystals, 83 quadrupole couplings of various elements lay typically 10% from the measured ones, and within 25% four times in five, though small ones can be far off."}, "notes": ["The gradients are for atoms at rest. Vzz is the tensor's principal value of largest size. A coupling is the size of eQVzz/h, for the isotope's tabulated quadrupole moment Q (Stone, IAEA, INDC(NDS)-0833, 2021). A site's number counts its element's sites in the structure's order.", "Spin–orbit coupling is left out, which can move the gradients at and beside Tl. In our tests it moved some heavy elements' by next to nothing, and Bi's in Bi₂Se₃ by over half.", "We haven't compared a gradient at Tl with measurement, so the known error doesn't cover it.", "The remaining notes are on the crystal's structure and ground state.", "Without spin–orbit coupling, a narrow gap in r²SCAN+rVV10 of a compound of Sb, Te, Hg or Tl can be too wide as well as too narrow.", "With spin–orbit coupling a gap in r²SCAN+rVV10 is usually too narrow, so it needn't be nearer the real one than the gap without."], "caution": "Some of these results are doubtful; see the notes after them.", "values": {"sites": {"Li": {"Vzz_1e21_V_per_m2": -0.049, "asymmetry": 0.94, "Vzz_axis": "along b", "isotope": "7Li", "quadrupole_coupling_size_MHz": 0.048, "highest_NQR_line_MHz": 0.027}, "Tl": {"Vzz_1e21_V_per_m2": -13.7, "asymmetry": 0.56}, "Cd": {"Vzz_1e21_V_per_m2": -2.69, "asymmetry": 0.75}, "Se1": {"Vzz_1e21_V_per_m2": 19.3, "asymmetry": 0.73}, "Se2": {"Vzz_1e21_V_per_m2": 28.8, "asymmetry": 0.81}, "Se3": {"Vzz_1e21_V_per_m2": -20.0, "asymmetry": 0.58}}}, "structure": {"cell": {"a": 14.129, "b": 4.281, "c": 5.962, "beta": 114.91}, "sites": [["Li", "2a", 0, 0, 0], ["Tl", "2a", 0.3367, 0, 0.3673], ["Cd", "2a", 0.6609, 0, 0.6781], ["Se", "2a", 0.1579, 0, 0.4131], ["Se", "2a", 0.5009, 0, 0.79], ["Se", "2a", 0.8383, 0, 0.0902]], "relaxed_in": "r²SCAN+rVV10", "starting_structure": "a calculated one, made by putting other elements into a structure from the Materials Project or the Crystallography Open Database and relaxing it with the learned potential PET-OMat"}, "ground_state": {"method": "r²SCAN+rVV10", "program": "dft", "energy_above_hull_meV_per_atom": 5, "magnetic_order": "none"}, "notes_on_the_results": {"notes": ["Where the asymmetry is near 1, Vzz's sign and axis say little."]}, "run_times": {"this_property": ["r²SCAN+rVV10 single point with electric field gradients (6 atoms, 243 k-points): 28 s on 4 vCPUs (Intel Xeon)."]}}